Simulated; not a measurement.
{"formula": "ZrRhBi", "space_group": "F-43m", "property": "spin–orbit splittings at the band edges", "method": {"name": "r²SCAN with spin–orbit coupling", "program": "dft", "known_error": "In our tests on 11 semiconductors with no atom heavier than tellurium, r²SCAN's split-off energies were typically 5% under the measured ones (in Carrier and Wei, arXiv:cond-mat/0403409), while its gaps are usually too narrow, and its spin splittings have had only one test against measurement (Sakano et al., arXiv:1205.3005)."}, "notes": ["The bands, and so the gap, were made self-consistent with spin–orbit coupling, with no atom moved.", "Coordinates of k are in the reciprocal axes of the conventional cell."], "caution": "The crystal's structure or ground state is in some doubt; see the notes after the results.", "structure": {"cell": {"a": 6.406}, "sites": [["Zr", "4a", 0, 0, 0], ["Rh", "4c", 0.25, 0.25, 0.25], ["Bi", "4b", 0.5, 0.5, 0.5]], "relaxed_in": "r²SCAN", "starting_structure": "a calculated one, made by putting other elements into a structure from the Materials Project or the Crystallography Open Database and relaxing it with the learned potential PET-OMat"}, "values": {"r²SCAN_gap_without_the_coupling_eV": 1.14, "r²SCAN_gap_with_the_coupling_eV": 1.07, "valence_top_at": "Γ", "conduction_bottom_at": "near k = (1, 0.06, 0)", "valence_split_off_energy_eV": 0.31, "valence_spin_splitting_meV": 0, "conduction_spin_splitting_meV": 41, "conduction_spin_splitting_coefficient_α_eV_Å": 0.37}, "ground_state": {"method": "r²SCAN", "program": "dft", "energy_above_hull_meV_per_atom": 0, "magnetic_order": "none"}, "notes_on_the_results": {"notes": ["Without the coupling, the valence edge at Γ is a threefold level. With it, the edge there is fourfold, counting spins, and a twofold level lies 314 meV lower, which is the split-off energy.", "Without the coupling, the conduction edge isn't a threefold level that lies clear of the other bands, so it gets no split-off energy.", "Spins at the valence edge: the band's two branches lie within 1 meV of each other. At Γ the level is fourfold, or nearly, so no one linear coefficient describes it.", "Spins at the conduction edge: the band's two branches lie 41 meV apart. The edge lies 0.055 Å⁻¹ from X, where time reversal makes them meet, and 11 meV lower than the band there. Near X they part by 2αk, with a linear coefficient α of 0.37 eV Å across [1 0 0] and next to nothing along it. The spins turn the opposite way to k as k goes round the point, in Dresselhaus's pattern. Their component along any one axis makes up at most 50% of their squared length, with each direction of k weighted by its splitting squared. The points that are equivalent to it, or nearly, have other axes, and over them all the share is 33%. Rashba's pattern makes up 0% of the spins' squared length, with the same weights.", "The remaining notes are on the crystal's structure and ground state.", "Spin–orbit coupling narrows the gap in r²SCAN little, if at all. In our tests on such compounds of Pb, Bi or Po, that gap was typically 20 to 30% narrower than HSE06's, which may itself be too wide."]}, "run_times": {"this_property": ["r²SCAN+SOC single point with band energies (3 atoms, 5×5×5 k-mesh, with a search for the band edges over many further k-points): 10 s on 4 vCPUs (AMD EPYC)."]}}